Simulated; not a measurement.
{"formula": "SrZnPuO5", "space_group": "C2/c", "property": "orbital make-up of the electronic states", "method": {"name": "r²SCAN+U (U = 1 eV on Pu), with Löwdin's projections of the states", "program": "dft", "known_error": "We haven't tested it with a U on an f shell, and without a U another choice of orbitals often changes a share by 10 to 60% of itself, and typically moves a centre by 0.1 eV, or by 0.3 for an early metal's d and 0.7 for a metal's p."}, "notes": ["The DFT code projects the states on free atoms' orbitals, made orthogonal by Löwdin's method, and our own script averages over energy, so counts and shares are approximate.", "A shell's centre is the mean energy of the middle 80% of its filled states, over all its element's atoms, and its marks are the means around their 10% and 90% points. Its count includes its share of the bonds, so a formally empty shell has one too.", "What a shell has below the lowest energy that is counted, as in the 2s bands of N, O and F, is left out, so its count can be short.", "In our tests against measurement (in arXiv:1505.05245 and arXiv:2007.11150), r²SCAN put the d states of Zn and Cd 1.6 to 3.2 eV too high.", "Energies are from the valence-band top, and states are counted down to −12 eV, or −17 for Zn 3d. A shell may have gaps between its marks, so its centre is a mean and needn't be a level. Weight in a distant band can pull a mark far out, and the centre too.", "The U lowers the filled states of the shell that it acts on and raises the empty ones, so these figures depend on its size.", "In reality the 5f states of Pu are much changed by spin–orbit coupling and by correlation, which are left out, so their figures are only a rough guide.", "The shares of the highest filled and the lowest empty state are means over any states that are degenerate with them. Those within 0.3 eV can differ, since a flatter band nearby can outweigh that state.", "The rest of the states lies in shells that aren't named, such as most elements' outer s, or in no orbital, as between the atoms. Most metals' empty p shells aren't projected on, so their neighbours' counts and shares take in part of that weight.", "The empty d shell of Sr is projected on for the shares, and not for the counts.", "The d shells of Sr and Pu are wide enough to take in part of the neighbours' states, so their weight in the filled states can be too high.", "The remaining notes are on the crystal's structure and ground state.", "With spin–orbit coupling a gap in r²SCAN+U is usually too narrow, so it needn't be nearer the real one than the gap without.", "r²SCAN+U can choose the wrong magnetic order, or give one to a crystal that really has none."], "caution": "The crystal's structure or ground state is in some doubt; see the notes after the results.", "structure": {"cell": {"a": 7.109, "b": 9.568, "c": 7.982, "beta": 115.97}, "sites": [["Sr", "4e", 0, 0.3257, 0.25], ["Zn", "4e", 0, 0.6941, 0.25], ["Pu", "4a", 0, 0, 0], ["O", "4e", 0, 0.0701, 0.25], ["O", "8f", 0.0987, 0.2041, 0.596], ["O", "8f", 0.2009, 0.4506, 0.9039]], "relaxed_in": "r²SCAN+U (U = 1 eV on Pu)", "starting_structure": "a calculated one from the Alexandria database"}, "values": {"filled_shells": {"Zn 3d": {"electrons_per_atom": 9.9, "centre_eV": -4.97, "lower_mark_eV": -5.6, "upper_mark_eV": -2.4}, "Pu 6d": {"electrons_per_atom": 1.6, "centre_eV": -3.57, "lower_mark_eV": -5.1, "upper_mark_eV": -2.2}, "Pu 5f": {"electrons_per_atom": 4.7, "centre_eV": -1.9, "lower_mark_eV": -3.5, "upper_mark_eV": -0.4}, "O 2p": {"electrons_per_atom": 4.8, "centre_eV": -2.49, "lower_mark_eV": -4.7, "upper_mark_eV": -0.9}}, "shares_within_0.3_eV_of_the_valence_band_top_percent": {"Pu 5f": 54, "O 2p": 39, "Sr 4d": 1, "Zn 3d": 1, "Pu 6d": 1, "the rest": 3}, "shares_within_0.3_eV_of_the_conduction_band_bottom_percent": {"Pu 5f": 78, "O 2p": 18, "Sr 4d": 1, "the rest": 3}, "shares_of_the_highest_filled_state_percent": {"Pu 5f": 48, "O 2p": 46, "Zn 3d": 2, "Sr 4d": 1, "the rest": 3}, "shares_of_the_lowest_empty_state_percent": {"Pu 5f": 86, "O 2p": 10, "the rest": 4}}, "ground_state": {"method": "r²SCAN+U", "program": "dft", "energy_above_hull_meV_per_atom": 82, "magnetic_order": "antiferromagnetic"}, "notes_on_the_results": {"notes": ["The remaining notes are on the crystal's structure and ground state.", "The ground state's moments on plutonium are the spins alone, without the orbital moments that spin–orbit coupling brings. The real moments on plutonium, and their order, may be quite different, or they may vanish.", "The electrons with a U may settle in several states, and this is the lowest that a search found in this cell.", "The ground state's band edges weren't searched for again with spin–orbit coupling, so its gap with that may be too wide."]}, "run_times": {"this_property": ["r²SCAN+U single point with density of states, 2 runs (32 atoms, 60 k-points, 480-point k-mesh for the density of states, spin-polarised): 7.8 to 14 min each on 16 vCPUs (Intel Xeon).", "Of these, the runs added for the analysis of the shells (methods run: r²SCAN+U) used 3.7 vCPU-hours.", "Of these, the runs added for the analysis of the band edges (methods run: r²SCAN+U) used 2.1 vCPU-hours.", "A calculation may also rest on runs that weren't added for it."]}}